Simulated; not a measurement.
{"formula": "Hf5ZrZn6", "space_group": "Immm", "property": "Bader charges", "method": {"name": "r²SCAN, with Bader's analysis of the density", "program": "our DFT code", "known_error": "In our tests on over 100 crystals, our DFT code's and VASP's mean charges of an element differed by 0.01 e in the median, and by about 0.3 e at most, in perchlorates, where our DFT code's match a calculation with all the electrons."}, "notes": ["A Bader charge is not an oxidation state: in a salt it's usually smaller, and in an alloy it also counts how the atoms share the space.", "Our own script averages the atoms' charges, and gives any maximum of the density on a bond between two like atoms of a non-metal or metalloid to those atoms.", "Electrons between the atoms, as in an electride, count as an atom's unless the density has a maximum there.", "The values leave out spin–orbit coupling."], "structure": {"cell": {"a": 4.648, "b": 6.571, "c": 13.944}, "sites": [["Hf", "2a", 0, 0, 0], ["Hf", "4i", 0, 0, 0.3347], ["Hf", "4j", 0.5, 0, 0.1672], ["Zr", "2d", 0.5, 0, 0.5], ["Zn", "4h", 0, 0.2553, 0.5], ["Zn", "8l", 0, 0.2474, 0.1679]], "relaxed_in": "r²SCAN", "starting_structure": "a calculated one from the Alexandria database"}, "values": {"mean_charges_e": {"Hf": 1.06, "Zr": 1.1, "Zn": -1.07}, "mean_basin_volumes_Å3": {"Hf": 16.7, "Zr": 16.4, "Zn": 18.8}}, "ground_state": {"method": "r²SCAN", "program": "our DFT code", "energy_above_hull_meV_per_atom": 17, "magnetic_order": "none"}, "run_times": {"this_property": ["Our DFT code, r²SCAN single point with Bader charges (12 atoms, 432 k-points): 19 s on 16 vCPUs (AMD EPYC)."]}}